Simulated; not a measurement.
{"formula": "Ba13Au2", "space_group": "P-1", "property": "electric field gradients and quadrupole couplings", "method": {"name": "r²SCAN", "program": "dft", "known_error": "These runs use the DFT code's usual PAW data, as the ground state did."}, "notes": ["The gradients are for atoms at rest. Vzz is the tensor's principal value of largest size. A coupling is the size of eQVzz/h, for the isotope's tabulated quadrupole moment Q (Stone, IAEA, INDC(NDS)-0833, 2021). A site's number counts its element's sites in the structure's order.", "Spin–orbit coupling is left out, which can move the gradients at and beside Au. In our tests it moved some heavy elements' by next to nothing, and Bi's in Bi₂Se₃ by over half.", "The gradients are those of the magnetic state, whose order, uneven filling of the orbitals or slight distortion can give a site a gradient or an asymmetry that the structure's symmetry forbids. Where it makes a site's atoms differ, the largest is given. An NQR line leaves out the hyperfine field of that order, which would split it.", "The remaining notes are on the crystal's structure and ground state.", "r²SCAN can give a metal moments that are too large, or that the real one lacks, and can choose the wrong order."], "caution": "Some of these results are doubtful; see the notes after them.", "structure": {"cell": {"a": 7.964, "b": 10.465, "c": 12.326, "alpha": 64.77, "beta": 84.48, "gamma": 81.68}, "sites": [["Ba", "1a", 0, 0, 0], ["Ba", "2i", 0.0877, 0.8493, 0.6934], ["Ba", "2i", 0.1507, 0.6917, 0.3855], ["Ba", "2i", 0.2361, 0.5348, 0.0774], ["Ba", "2i", 0.3052, 0.3808, 0.7707], ["Ba", "2i", 0.3794, 0.23, 0.4641], ["Ba", "2i", 0.4559, 0.0775, 0.1549], ["Au", "2i", 0.195, 0.1153, 0.7317]], "relaxed_in": "r²SCAN", "starting_structure": "a calculated one from the Alexandria database"}, "values": {"sites": {"Ba1": {"Vzz_1e21_V_per_m2": -10.8, "asymmetry": 0.03, "isotope": "137Ba", "quadrupole_coupling_size_MHz": 61.8, "highest_NQR_line_MHz": 30.9}, "Ba2": {"Vzz_1e21_V_per_m2": -5.26, "asymmetry": 0.41, "isotope": "137Ba", "quadrupole_coupling_size_MHz": 30.0, "highest_NQR_line_MHz": 15.4}, "Ba3": {"Vzz_1e21_V_per_m2": -4.55, "asymmetry": 0.23, "isotope": "137Ba", "quadrupole_coupling_size_MHz": 26.0, "highest_NQR_line_MHz": 13.1}, "Ba4": {"Vzz_1e21_V_per_m2": 1.4, "asymmetry": 0.4, "isotope": "137Ba", "quadrupole_coupling_size_MHz": 8.01, "highest_NQR_line_MHz": 4.11}, "Ba5": {"Vzz_1e21_V_per_m2": -5.32, "asymmetry": 0.21, "isotope": "137Ba", "quadrupole_coupling_size_MHz": 30.4, "highest_NQR_line_MHz": 15.3}, "Ba6": {"Vzz_1e21_V_per_m2": -5.11, "asymmetry": 0.17, "isotope": "137Ba", "quadrupole_coupling_size_MHz": 29.2, "highest_NQR_line_MHz": 14.6}, "Ba7": {"Vzz_1e21_V_per_m2": -4.42, "asymmetry": 0.14, "isotope": "137Ba", "quadrupole_coupling_size_MHz": 25.2, "highest_NQR_line_MHz": 12.7}, "Au": {"Vzz_1e21_V_per_m2": -4.42, "asymmetry": 0.83, "Vzz_axis": "towards a neighbouring Ba", "isotope": "197Au", "quadrupole_coupling_size_MHz": 58.5, "highest_NQR_line_MHz": 32.4}}}, "ground_state": {"method": "r²SCAN", "program": "dft", "energy_above_hull_meV_per_atom": null, "magnetic_order": "ferromagnetic", "kind_of_order_is_decided_in_this_method": false}, "notes_on_the_results": {"notes": ["The gradient at Au is less sure than the known error says. Those of linear gold(I) were 11 to 38% too small, and those of square-planar gold(III) up to 1.9 mm/s off, most of all where the measured one is near zero.", "At Ba1, Ba2, Ba3, Ba4, Ba5, Ba6 and Ba7, a coarser mesh of k-points may change the gradient by up to a quarter, or by 0.04 × 10²¹ V/m² where it is small.", "Where the asymmetry is near 1, Vzz's sign and axis say little.", "The remaining notes are on the crystal's structure and ground state.", "The magnetic order is undecided, since no order with opposed spins was tried.", "We don't give the energy above the hull, which is in doubt."]}, "run_times": {"this_property": ["r²SCAN single point with electric field gradients (15 atoms, 240 k-points, spin-polarised): 7.5 min on 16 vCPUs (Intel Xeon).", "r²SCAN single point with electric field gradients on a coarser k-mesh as a check (15 atoms, 112 k-points, spin-polarised): 9.6 min on 16 vCPUs (Intel Xeon).", "Together these used 4.6 vCPU-hours."]}}